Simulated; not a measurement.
{"formula": "LaPtSbO6", "space_group": "P312", "property": "refractive index and optical absorption", "method": {"name": "r²SCAN by independent particles, moved to HSE06's gap, without excitons, local fields, phonons or spin–orbit coupling", "program": "dft", "known_error": "In our tests on 54 crystals with direct gaps over 1.2 eV, it missed the refractive index measured below the gap by 3% on average, while Abbe numbers were about a quarter too high, and absorption near the edge was often only half the measured."}, "notes": ["If p, d or f levels of Pt and Sb form a band edge, spin–orbit coupling mixes them, which can brighten a weak or forbidden transition, though not one that parity forbids. r²SCAN misplaces the f levels of La, so the transitions from or to them are unreliable.", "If this gap lies between the filled and the empty d levels of Pt, excitations within that shell can absorb light far below it.", "The onsets share the error of HSE06's gap. We have no test on such crystals, and in our tests on nine compounds of Pd, Pt or Ir without moments, none an oxide, fluoride or chloride, HSE06 missed the measured gap by 0.3 eV on average, either way.", "Coordinates of k are in the reciprocal axes of the conventional cell.", "The remaining notes are on the crystal's structure and ground state.", "In our tests on compounds of Rh, Ir, Pd, Pt or Au with oxygen or a halogen, the gap in r²SCAN was typically 30 to 50% narrower than HSE06's, which may itself be too wide."], "caution": "Some of these results are doubtful; see the notes after them.", "structure": {"cell": {"a": 5.274, "c": 5.214}, "sites": [["La", "1a", 0, 0, 0], ["Pt", "1d", "1/3", "2/3", 0.5], ["Sb", "1f", "2/3", "1/3", 0.5], ["O", "6l", 0.3657, 0.0026, 0.2899]], "relaxed_in": "r²SCAN", "starting_structure": "a calculated one, made by putting other elements into a structure from the Materials Project or the Crystallography Open Database and relaxing it with the learned potential PET-OMat"}, "values": {"refractive_index_at_long_wavelengths": 2.06, "electronic_permittivity": 4.26, "refractive_index_at_589_nm": 2.11, "refractive_index_at_589_nm_by_polarisation": {"across c": 2.15, "along c": 2.04}, "birefringence_at_long_wavelengths": 0.092, "birefringence_at_589_nm": 0.103, "abbe_number": 30, "onset_of_direct_absorption_at_1_per_μm_eV": 4.3, "onset_above_band_gap_eV": 0.14, "onset_of_direct_absorption_at_10_per_μm_eV": 4.58, "direct_absorption_at_589_nm_per_μm": 0, "efficiency_of_an_ideal_solar_cell_0.5_μm_thick_by_direct_absorption_percent": 0.0}, "ground_state": {"method": "r²SCAN", "program": "dft", "energy_above_hull_meV_per_atom": 0, "magnetic_order": "none"}, "notes_on_the_results": {"notes": ["Every transition is moved up by 1.37 eV, which makes the least direct gap 4.28 eV, as in HSE06. The band gap in HSE06 is 4.16 eV, and without phonons nothing is absorbed between the two.", "The transition across r²SCAN's least direct gap, at a point near k = (0.47, 0.06, 0.5), is weak: its Kane energy 2|p|²/m is 0.03 eV, as a mean over polarisations (0.00 across c and 0.09 along c). The first transition at that point whose mean Kane energy is 1 eV or more lies 1.81 eV higher.", "The polarisations' onsets lie close together: their spread, from where one reaches 1 per μm to where all do, is 0.08 eV.", "Up to 11 eV, the mean ε₂, smoothed, has peaks of 1.5 at 4.8 eV, 5.8 at 6.4 eV and 6.3 at 7.5 eV.", "Spin–orbit coupling, which is left out, narrows the least direct gap by 0.15 eV, and may move the onsets by as much."]}, "run_times": {"this_property": ["HSE06 single point with band energies (9 atoms, 81 k-points, bands at 6 k-points): 21 s on 16 vCPUs (AMD EPYC).", "r²SCAN single point with independent-particle optics, 2 runs (9 atoms, 150 k-points): 16 s (1 k-point for the optics, 32 empty bands) and 3.2 min (45 empty bands) on 4 vCPUs (AMD EPYC).", "Together these used 19 vCPU-minutes."]}}